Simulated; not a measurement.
{"material": "amorphous SiO₂/largely crystalline HfO₂ with an oxide layer of 50% Ce and 50% Dy", "family": "dipole layers between amorphous silica and largely crystalline hafnia", "design": {"dopant": "Ce", "codopant": "Dy", "share": 50}, "added_cations_1e14_per_cm2": {"Ce": 3.63, "Dy": 3.63}, "method": "Learned potentials made this structure. NEP89 quenched the two films, and PET-MAD relaxed them, and then, with every mass set to 25 u, melted the middle of the stack at 5000 K, held it at 3200 K for 4.5 ps, cooled it to 1400 K in 9 ps and then to 100 K, and relaxed it. r²SCAN in our DFT code at 500 eV (PAW, Γ point, dipole correction) then relaxed it for up to 12 steps, towards 0.12 eV/Å. Atoms tagged 0 stayed where the potentials put them, and those tagged 2 moved as one body. The undoped stacks' and crystalline oxides' values were calculated beforehand in our DFT code, with the same PAW files. A threshold shift is the vacuum step of a blank, which is the same stack with a layer of HfO₂, less this stack's. The learned potential is poor for open 4f shells, so it melted Y in place of Dy, and only the DFT relaxation tells the two apart. There Dy is trivalent, with its 4f electrons held in the core, so their levels are left out of the gap.", "check_against_measurements": "This method missed its check: for six elements, differences between mean shifts were 0.32 V off, where 0.25 was allowed and predicting no change gives 0.44. That supports a large change's direction, and not its size. The other quantities are unchecked. No measured shift was compared for Ce. Measured with Dy alone, in other stacks: about −0.25 V from a 1 nm cap, of which an unknown share reached the interface (Van Elshocht et al., Journal of Vacuum Science and Technology B 27, 209, 2009).", "limits": "There is no silicon channel, gate metal or fixed charge, and the layer was put at the interface by hand. The potentials have no explicit long-range electrostatics. PET-MAD's energies favour large dipoles more than r²SCAN's do, so it probably exaggerates differences between layers. The slab's free faces can set its gap. The melt's height is fixed by an assumed volume for each oxide, which the added thickness mostly repeats.", "note": "This is one small glass. Its step scatters from glass to glass by 0.6 to 1.2 V, depending on the layer, so only the mean of many is a prediction. A state's shares are as our DFT code divides it among the atoms, and another division would give other shares.", "caution": "Some of these results are doubtful; see the notes after them.", "zero_of_the_shifts": "The blank only adds HfO₂ to HfO₂, which should shift nothing, yet its vacuum step lies 0.26 ± 0.05 V from that of the stack with no layer, for an unknown cause. So the zero of these shifts is unsure by about that much, and those from the blank were mostly more negative than the measured ones.", "threshold_shift_of_all_cells_V": {"mean": -0.493, "standard_error": 0.064, "cells": 121, "mean_from_the_stack_with_no_layer": -0.224}, "r2SCAN": {"vacuum_step_hafnia_less_silica_eV": -0.808, "slab_gap_eV": 0.859, "highest_filled_state_shares": {"O": 0.93, "Si": 0.0, "Hf": 0.04, "Ce": 0.01, "Dy": 0.01}, "lowest_empty_state_shares": {"O": 0.03, "Si": 0.0, "Hf": 0.0, "Ce": 0.97, "Dy": 0.0}, "threshold_shift_V": -0.199, "largest_force_left_eV_per_angstrom": 0.397, "dopants": {"Ce": {"effective_coordination_number": 4.72, "oxygen_bond_angstrom": 2.198, "share_of_its_oxygens_on_Si": 0.4, "share_of_its_oxygens_on_Hf": 0.6}, "Dy": {"effective_coordination_number": 5.59, "oxygen_bond_angstrom": 2.271, "share_of_its_oxygens_on_Si": 0.33, "share_of_its_oxygens_on_Hf": 0.61}}, "Si_O_Si_bridges": 41, "oxygens_on_one_Si": 14, "O_O_bonds": 0}, "structure_from_the_learned_potentials": {"cell_angstrom": [10.5, 10.5, 29.0], "elements": "O Si O Si O O O O O O Si O Si O O O O Si O Si O O O Si O O Si O O O O Si Si Si O O Si O Si O O O O O O O Si Si Si O Si O Si Si O Si O O O O Si O Si Si O O O O O O Si O O Hf O O Hf Hf Hf Hf O Hf O O Hf O Hf Hf Hf Hf O Hf O O O Hf O O Hf Hf O O O O O O O O O O O Hf Hf O O O O O Hf O Hf Hf O Hf Hf O O O Hf O O O O O O O Hf O O O O O O O O O Ce Dy Dy O O O O O O Ce Dy O O Ce O O Ce Dy O O", "tags": "0111001110100100101001000110011000001110001100011101000001111011111110112112122221121222211112211221122221221212112122212112111222211211111212111111111111111111111111", "positions_angstrom": [[3.092, 1.121, 7.485], [0.053, 8.847, 10.817], [5.443, 5.832, 9.462], [5.832, 9.309, 10.881], [2.183, 6.984, 5.693], [3.866, 6.94, 7.734], [1.502, 2.179, 9.498], [9.844, 8.195, 9.545], [2.288, 1.377, 15.049], [9.058, 6.115, 8.403], [2.768, 9.569, 10.641], [5.565, 9.463, 7.326], [1.804, 0.98, 8.45], [0.376, 6.08, 10.528], [3.583, 2.873, 5.67], [0.832, 9.074, 6.332], [9.813, 3.673, 9.888], [8.568, 6.41, 6.892], [2.245, 10.154, 9.246], [7.041, 9.083, 7.888], [3.903, 4.361, 7.968], [10.31, 10.411, 10.617], [1.005, 6.893, 8.005], [4.42, 4.039, 6.453], [9.868, 6.897, 6.003], [7.712, 6.061, 10.925], [5.366, 1.19, 12.928], [9.535, 0.22, 5.324], [8.294, 2.97, 7.953], [10.481, 2.105, 11.805], [4.244, 8.874, 10.566], [8.001, 0.454, 5.856], [0.483, 0.132, 6.058], [3.167, 1.306, 5.879], [6.786, 10.088, 5.119], [8.024, 4.979, 6.27], [1.818, 5.6, 11.144], [5.457, 5.281, 12.013], [10.281, 4.381, 15.377], [7.524, 7.674, 7.134], [7.779, 2.079, 5.678], [0.487, 0.898, 7.505], [6.781, 9.131, 9.532], [8.607, 8.634, 14.338], [7.997, 10.326, 7.386], [5.934, 3.531, 6.66], [3.774, 6.914, 6.09], [8.322, 3.052, 9.573], [0.611, 2.975, 10.588], [1.621, 8.432, 10.967], [7.532, 3.424, 6.602], [2.479, 6.061, 12.517], [3.947, 5.738, 8.841], [5.308, 9.598, 5.729], [4.627, 8.132, 5.378], [0.841, 7.464, 6.481], [4.285, 0.281, 5.312], [6.655, 1.922, 13.613], [5.797, 0.28, 11.587], [8.328, 1.604, 10.333], [9.379, 0.989, 11.392], [4.343, 5.45, 5.625], [10.348, 6.721, 9.129], [6.335, 5.192, 10.661], [6.992, 3.784, 10.133], [2.691, 0.094, 11.861], [1.612, 3.99, 11.357], [2.85, 5.86, 9.95], [8.99, 3.857, 14.52], [1.712, 0.873, 5.247], [9.552, 9.539, 13.414], [6.236, 8.22, 12.021], [3.772, 3.125, 21.875], [6.503, 8.335, 18.454], [8.045, 9.743, 18.025], [8.973, 8.372, 23.829], [3.706, 6.588, 19.512], [10.269, 3.121, 23.458], [2.358, 8.373, 22.357], [5.021, 3.121, 23.459], [6.493, 10.121, 22.067], [2.472, 10.258, 13.796], [2.933, 10.333, 17.947], [9.022, 6.62, 21.872], [9.182, 9.95, 19.701], [8.972, 1.374, 23.829], [10.269, 6.62, 23.457], [10.271, 10.12, 23.458], [7.606, 1.371, 22.354], [0.837, 1.837, 17.511], [0.527, 8.316, 16.328], [6.46, 4.508, 18.606], [4.552, 0.252, 14.024], [9.021, 10.12, 21.872], [3.724, 8.374, 23.833], [7.428, 2.754, 15.248], [8.737, 0.249, 12.67], [3.723, 4.878, 23.833], [2.357, 4.874, 22.358], [5.64, 6.201, 16.019], [7.759, 8.398, 20.236], [0.914, 4.871, 23.88], [3.723, 1.374, 23.832], [8.973, 4.873, 23.83], [1.244, 6.623, 22.068], [10.261, 5.076, 19.51], [9.023, 3.121, 21.871], [6.166, 8.37, 23.877], [6.471, 8.012, 16.442], [6.495, 3.121, 22.069], [0.029, 3.349, 16.602], [5.021, 10.12, 23.458], [3.922, 10.037, 19.696], [8.02, 6.764, 18.156], [6.165, 1.371, 23.88], [7.734, 4.903, 20.238], [1.244, 3.121, 22.07], [1.244, 10.123, 22.069], [7.608, 4.871, 22.354], [6.074, 1.472, 16.298], [2.356, 1.372, 22.358], [9.125, 6.598, 19.8], [10.273, 8.206, 19.54], [7.606, 8.372, 22.354], [7.179, 1.273, 18.016], [8.455, 1.54, 16.397], [3.958, 6.008, 14.964], [3.772, 10.122, 21.874], [5.02, 6.62, 23.458], [6.493, 6.621, 22.067], [3.773, 6.624, 21.873], [4.899, 4.857, 19.861], [8.136, 1.246, 20.04], [0.915, 8.372, 23.881], [6.62, 4.476, 16.416], [0.559, 2.513, 19.291], [9.366, 3.366, 19.805], [8.06, 3.19, 18.332], [2.915, 1.258, 20.286], [0.915, 1.37, 23.881], [2.44, 5.042, 20.228], [6.165, 4.87, 23.88], [5.527, 2.687, 18.584], [9.78, 8.386, 12.185], [2.882, 8.378, 14.211], [2.67, 6.911, 17.753], [3.423, 3.233, 19.579], [1.416, 8.764, 18.2], [8.941, 7.833, 16.354], [5.627, 10.366, 18.587], [4.981, 8.204, 19.756], [2.571, 8.444, 20.157], [10.003, 5.952, 15.767], [2.676, 2.638, 17.563], [4.371, 3.232, 15.177], [7.908, 6.84, 12.798], [4.413, 7.079, 13.021], [5.376, 6.33, 18.048], [6.488, 6.557, 14.203], [4.045, 1.353, 16.347], [4.289, 2.356, 12.499], [1.272, 4.56, 14.671], [3.156, 3.691, 13.693], [1.843, 6.747, 15.56], [0.463, 10.053, 13.885], [0.059, 0.115, 18.362]]}, "structure_after_r2SCAN": {"cell_angstrom": [10.5, 10.5, 29.0], "elements": "O Si O Si O O O O O O Si O Si O O O O Si O Si O O O Si O O Si O O O O Si Si Si O O Si O Si O O O O O O O Si Si Si O Si O Si Si O Si O O O O Si O Si Si O O O O O O Si O O Hf O O Hf Hf Hf Hf O Hf O O Hf O Hf Hf Hf Hf O Hf O O O Hf O O Hf Hf O O O O O O O O O O O Hf Hf O O O O O Hf O Hf Hf O Hf Hf O O O Hf O O O O O O O Hf O O O O O O O O O Ce Dy Dy O O O O O O Ce Dy O O Ce O O Ce Dy O O", "tags": "0111001110100100101001000110011000001110001100011101000001111011111110112112122221121222211112211221122221221212112122212112111222211211111212111111111111111111111111", "positions_angstrom": [[3.092, 1.121, 7.485], [0.074, 8.912, 10.698], [5.412, 5.832, 9.535], [5.925, 9.203, 10.922], [2.183, 6.984, 5.693], [3.866, 6.94, 7.734], [1.479, 2.228, 9.448], [9.861, 8.269, 9.422], [2.067, 0.654, 15.58], [9.058, 6.115, 8.403], [2.82, 9.571, 10.717], [5.565, 9.463, 7.326], [1.804, 0.98, 8.45], [0.313, 6.157, 10.55], [3.583, 2.873, 5.67], [0.832, 9.074, 6.332], [9.768, 3.715, 9.904], [8.568, 6.41, 6.892], [2.35, 10.242, 9.331], [7.041, 9.083, 7.888], [3.903, 4.361, 7.968], [10.338, 10.477, 10.554], [1.005, 6.893, 8.005], [4.42, 4.039, 6.453], [9.868, 6.897, 6.003], [7.594, 5.806, 11.154], [5.425, 1.137, 12.915], [9.535, 0.22, 5.324], [8.294, 2.97, 7.953], [10.526, 2.143, 11.78], [4.289, 8.805, 10.692], [8.001, 0.454, 5.856], [0.483, 0.132, 6.058], [3.167, 1.306, 5.879], [6.786, 10.088, 5.119], [8.024, 4.979, 6.27], [1.799, 5.688, 11.101], [5.137, 5.005, 11.932], [10.42, 4.359, 14.925], [7.524, 7.674, 7.134], [7.779, 2.079, 5.678], [0.487, 0.898, 7.505], [6.797, 9.107, 9.522], [8.651, 8.589, 14.23], [7.997, 10.326, 7.386], [5.934, 3.531, 6.66], [3.774, 6.914, 6.09], [8.295, 3.051, 9.567], [0.606, 3.027, 10.549], [1.616, 8.452, 10.882], [7.532, 3.424, 6.602], [2.531, 6.198, 12.413], [3.947, 5.738, 8.841], [5.308, 9.598, 5.729], [4.627, 8.132, 5.378], [0.841, 7.464, 6.481], [4.285, 0.281, 5.312], [6.705, 1.923, 13.563], [5.907, 0.144, 11.669], [8.336, 1.618, 10.341], [9.421, 1.036, 11.372], [4.343, 5.45, 5.625], [10.336, 6.757, 9.107], [6.214, 5.033, 10.709], [6.89, 3.696, 10.06], [2.725, 0.0, 12.002], [1.609, 4.07, 11.282], [2.76, 5.887, 9.849], [9.152, 3.704, 14.112], [1.712, 0.873, 5.247], [9.569, 9.522, 13.305], [6.418, 8.08, 11.977], [4.03, 2.883, 21.633], [6.807, 8.054, 18.247], [8.408, 9.466, 17.738], [9.231, 8.13, 23.587], [3.944, 6.321, 19.304], [10.528, 2.878, 23.216], [2.616, 8.131, 22.115], [5.28, 2.879, 23.217], [6.751, 9.879, 21.825], [2.522, 10.044, 13.952], [3.542, 9.971, 17.73], [9.28, 6.378, 21.63], [9.539, 9.693, 19.464], [9.23, 1.132, 23.587], [10.527, 6.378, 23.215], [10.529, 9.878, 23.216], [7.864, 1.129, 22.112], [0.7, 1.628, 16.918], [0.861, 8.067, 16.132], [6.501, 4.153, 18.398], [4.531, 0.314, 14.061], [9.28, 9.878, 21.63], [3.982, 8.132, 23.591], [7.77, 2.556, 15.138], [8.799, 0.303, 12.667], [3.981, 4.635, 23.592], [2.615, 4.632, 22.116], [5.893, 5.981, 15.811], [8.072, 8.16, 19.985], [1.172, 4.629, 23.638], [3.981, 1.132, 23.59], [9.231, 4.63, 23.588], [1.502, 6.381, 21.827], [10.448, 4.788, 19.299], [9.281, 2.879, 21.629], [6.424, 8.128, 23.636], [6.654, 7.792, 16.218], [6.753, 2.878, 21.827], [0.161, 3.484, 16.27], [5.279, 9.878, 23.217], [4.323, 9.757, 19.554], [8.384, 6.622, 17.849], [6.423, 1.128, 23.638], [7.884, 4.683, 19.939], [1.502, 2.879, 21.828], [1.502, 9.881, 21.827], [7.866, 4.629, 22.112], [6.468, 1.262, 16.119], [2.614, 1.13, 22.116], [9.404, 6.359, 19.546], [10.606, 7.95, 19.272], [7.864, 8.129, 22.112], [7.506, 0.899, 17.779], [9.058, 1.327, 16.211], [4.213, 5.817, 14.724], [4.03, 9.88, 21.632], [5.278, 6.378, 23.216], [6.751, 6.378, 21.825], [4.031, 6.382, 21.632], [4.994, 4.546, 19.629], [8.43, 0.978, 19.788], [1.173, 8.129, 23.64], [6.816, 4.2, 16.134], [0.545, 2.222, 18.833], [9.49, 3.092, 19.532], [8.094, 2.868, 18.084], [3.099, 0.949, 20.03], [1.173, 1.128, 23.64], [2.583, 4.858, 19.997], [6.423, 4.628, 23.638], [5.405, 2.399, 18.218], [9.734, 8.43, 12.022], [3.122, 8.21, 14.177], [2.95, 6.642, 17.522], [3.334, 2.962, 19.318], [1.805, 8.63, 17.963], [9.26, 7.827, 16.208], [6.098, 10.101, 18.562], [5.294, 7.894, 19.541], [2.886, 8.209, 19.927], [9.995, 5.975, 15.042], [2.651, 2.401, 17.32], [4.103, 2.995, 14.982], [8.321, 6.66, 12.865], [4.59, 7.069, 12.874], [5.689, 6.024, 17.837], [6.69, 6.259, 13.94], [4.236, 1.279, 16.359], [4.407, 2.248, 12.287], [1.435, 4.491, 14.288], [3.498, 3.843, 13.304], [2.095, 6.506, 15.352], [0.523, 9.883, 13.76], [0.371, -0.155, 18.081]]}, "notes_on_the_results": {"known_limit": "Where our DFT code holds a lanthanide's 4f shell in the core, it uses pslibrary's PAW files with an added f projector. That projector was set by agreement with VASP, so a repeat in VASP isn't wholly independent. "}, "run_times": ["melt and quench of 2 cells with the learned potential PET-MAD, 64 runs (166 atoms): 2,069 to 6,482 s each on 4 vCPUs (AMD EPYC, Intel Xeon).", "r²SCAN relaxation in our DFT code, 128 runs (166 atoms): 449 to 12,205 s each on 16 vCPUs (AMD EPYC, Intel Xeon).", "HSE06 single point in our DFT code, 3 runs (166 atoms): 586 to 864 s each on 16 vCPUs (AMD EPYC, Intel Xeon)."]}